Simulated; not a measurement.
{"formula": "Cs4KAg3F12", "space_group": "I4/mmm", "property": "refractive index and optical absorption", "method": {"name": "r²SCAN by independent particles, moved to HSE06's gap, without excitons, local fields, phonons or spin–orbit coupling", "program": "dft", "known_error": "We have no test on magnets, and in our tests on 54 other crystals with direct gaps over 1.2 eV, it missed the refractive index measured below the gap by 3% on average."}, "notes": ["The onsets share the error of HSE06's gap. We have no test on such magnets, and in our tests on 44 magnetic insulators of 3d metals HSE06 missed the measured gap by 0.7 eV on average.", "The remaining notes are on the crystal's structure and ground state.", "r²SCAN can choose the wrong magnetic order, or give one to a crystal that really has none."], "caution": "Some of these results are doubtful; see the notes after them.", "values": {"refractive_index_at_long_wavelengths": 2.07, "electronic_permittivity": 4.27, "refractive_index_at_589_nm": 3.37, "refractive_index_at_589_nm_by_polarisation": {"across c": 3.37, "along c": 3.41}, "birefringence_at_long_wavelengths": 0.133, "birefringence_at_589_nm": 0.034, "abbe_number": null, "onset_of_direct_absorption_at_1_per_μm_eV": 1.87, "onset_above_band_gap_eV": 0.2, "onset_of_direct_absorption_at_10_per_μm_eV": 1.94, "direct_absorption_at_589_nm_per_μm": 23, "efficiency_of_an_ideal_solar_cell_0.5_μm_thick_by_direct_absorption_percent": 23.9}, "structure": {"cell": {"a": 9.127, "c": 8.903}, "sites": [["Cs", "8f", 0.25, 0.25, 0.25], ["K", "2a", 0, 0, 0], ["Ag", "2b", 0, 0, 0.5], ["Ag", "4c", 0, 0.5, 0], ["F", "4d", 0, 0.5, 0.25], ["F", "4e", 0, 0, 0.2706], ["F", "8i", 0.2772, 0, 0], ["F", "8j", 0.266, 0.5, 0]], "relaxed_in": "r²SCAN", "starting_structure": "a calculated one from the Alexandria database"}, "ground_state": {"method": "r²SCAN", "program": "dft", "energy_above_hull_meV_per_atom": 4, "magnetic_order": "antiferromagnetic", "kind_of_order_is_decided_in_this_method": false}, "notes_on_the_results": {"notes": ["Every transition is moved up by 1.16 eV, which makes the least direct gap 1.66 eV, as in HSE06. That is also its band gap. The calculated cell, of 40 atoms, is nearly 8 copies of a smaller one, whose bands it folds together, so the least direct gap here may be an indirect gap of that smaller cell.", "The transition across r²SCAN's least direct gap is forbidden or nearly so: its Kane energy 2|p|²/m is under 0.01 eV. The first transition at that point whose mean Kane energy is 1 eV or more lies 0.56 eV higher.", "The polarisations' onsets lie close together: their spread, from where one reaches 1 per μm to where all do, is 0.04 eV.", "Up to 9 eV, the mean ε₂, smoothed by 0.1 eV, has peaks of 10 at 2.3 eV and 1.9 at 5.3 eV.", "Light of 589 nm lies above the direct gap, so the index there is the real part of a complex one, which we haven't tested and which can change fast with the wavelength. The mean index doesn't rise from 656 nm to 486, where it is 3.19 and 1.05, so it has no Abbe number.", "Sunlight (AM1.5G) offers 23.6 mA/cm² above the band gap of 1.66 eV, of which a film 500 nm thick on a mirror, with no reflection at its front, absorbs 19.1. With only the radiative loss of a perfect absorber with that gap, a film's efficiency would be 23.9%. That is as uncertain as the absorption near the edge.", "The shift exceeds the gap that it corrects, so the strength of the absorption near the edge is uncertain. Where that absorption is strong, the index is uncertain too, even at long wavelengths. In a magnet one shift for all transitions is crude, and those within an ion's own shell, which colour many such crystals, are missing.", "The remaining notes are on the crystal's structure and ground state.", "The crystal's relaxation began in space group Im-3m with 20 atoms in the primitive cell, and didn't keep that symmetry.", "The magnetic order is undecided, since the states that were compared may fill their orbitals differently.", "Against the structure on which the magnetic orders were first compared, the lowest one's relaxation strains the crystal by up to 1.3% and shifts atoms by up to 0.14 Å.", "Without a U, the gap in r²SCAN of a compound with moments on an open d shell can be several times too narrow."]}, "run_times": {"this_property": ["HSE06 single point with band energies (40 atoms, 8 k-points, bands at 5 k-points, spin-polarised): 67 s on 32 vCPUs (AMD EPYC).", "r²SCAN single point with independent-particle optics (40 atoms, 54 k-points, 331 bands, k·p interpolation between the k-points, spin-polarised): 3.1 min on 16 vCPUs (Intel Xeon).", "r²SCAN single point with independent-particle optics (40 atoms, 54 k-points, 1 k-point for the optics, 55 empty bands, spin-polarised): 1.8 min on 16 vCPUs (Intel Xeon).", "Together these used 1.9 vCPU-hours."]}}